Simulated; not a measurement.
{"step": "Ru(dmbd)(CO)3* → Ru(dmbd)(CO)2* + CO*", "covered_by": "CO*, 12 in the cell, or 7.5 a nm²", "abbreviations": {"dmbd": "2,3-dimethylbutadiene, C6H10"}, "face": "Ru(0001)", "about": "Part of a network of reactions for the thermal atomic layer deposition of Ru on itself. The slab was cut from the crystal at rev-vdW-DF2's lattice (a = 2.711, c = 4.276 Å), and is 6.4 Å thick, with its lowest 50% of atoms held. In rev-vdW-DF2's tests of this slab with Cl, CO and an adatom, a finer k-mesh than the energies' moved an energy of adsorption by up to 0.01 eV (0.5%), a wider cell (where the site was the same) by 0.01 eV (0.6%), and more held layers by 0.07 eV (3.3%), where the percentages are of those energies' mean size.", "method": "Plane-wave PAW DFT in our DFT code. rev-vdW-DF2 made the structures and vibrations, from starts that learned potentials proposed, and r²SCAN+rVV10, optB88-vdW and RPBE are single points on those structures. optB88-vdW is close kin to rev-vdW-DF2, so their agreement shows little. RPBE has no dispersion, so it binds large fragments too weakly, to the slab and to each other. A star marks what is adsorbed. Energies are electronic, with no zero-point energy unless they say so. PET-MAD ran with D3 dispersion. The slab is Ru100, with its lowest 50 atoms held, in a cell of 1.59 nm² by 25 Å, with a dipole correction. Its k-mesh is 2×2 shifted for structures and 3×3 shifted for energies, which are extrapolated from a Gaussian smearing of 0.2 eV. Each energy had a search for lower electronic states. rev-vdW-DF2's also tested for a magnet, and the other methods have spin only where it found one. In a bond or a structure the slab's atoms are marked (s) and the layer's (l), and z is from the slab's highest atom under the layer alone. Atoms count as bonded within 1.22 times the sum of their covalent radii plus 0.1 Å, and hollows of different stacking aren't told apart. Wavenumbers are with the slab held still, so by the reduced mass the stretch of a bond to one of its atoms is too low, by up to about half where that atom is much the lighter. The layer is held still too, so the stretch of a heavy atom's bond to one of its light atoms can be several times too low. The layer's copies are spectators, and whatever the equation names is added to them. Every structure has that same count, which stay whole on the slab but are arranged anew, and its energy is taken against the layer alone, as its own search arranged it, which needn't be the lowest way. What is added can squeeze the spectators into the rest of a small cell, which can cost more than on a wide face at this coverage. Only a metal atom that is added, bare or in a complex, may bond to spectators, and not if one of its ligands is their like. Any other bond to one counts as another species, and so as another step. Whether such a layer would form, or last at a process's temperature, isn't tested here. Each reactant and product is at its lowest found, in a cell of its own with the whole layer. But Ru(dmbd)(CO)3* was sought by landing the free molecule, so a lower form may lie behind a barrier. A path may pass through such a form, and the values still count from the given one.", "the_layer_alone_in_rev-vdW-DF2": {"copies_by_their_bonds": {"C to 1 Ru": 9, "C to 3 Ru": 3}}, "search": "The learned potential PET-MAD began 18 scans and 40 guesses with the bonds half made, tried tops in 64 further arrangements of the spectators, and refined the lowest. DFT tried 3 of its lowest paths, and a lower one may exist. Moves between sites, of the spectators too, are taken to be faster than the step.", "known_errors": ["Against 15 barriers of small molecules on Ru, Rh, Ir and NiAl, derived from measurements (three are those of functionals that match molecular beams, one of them RPBE), the mean absolute error was 0.41 eV (46% of the mean size) in rev-vdW-DF2, 0.50 (55%) in r²SCAN+rVV10, 0.35 (39%) in optB88-vdW and 0.16 (18%) in RPBE. On average rev-vdW-DF2 put the 7 from the gas 0.56 eV (77%) too low, the 5 splittings on the surface 0.29 eV (31%) too low and the 3 recombinations 0.28 eV (22%) too high. In rev-vdW-DF2, 29 differences between them of over 0.2 eV (0.87 on average) were 58% off, and 86% had the right sign. So rev-vdW-DF2 missed our pass mark (0.2 eV and 25%, with differences under 50% off and 85% right in sign). RPBE met it. Trends between faces are barely tested. No measured case had a halogen, a precursor or a large ligand, or was on Mo or a silicide.", "In all 26 whole reactions that were checked against tabulated enthalpies (of metal halides, carbonyls and RuO₄), all four methods put the way from the gaseous precursor to the film too far uphill, by a mean 1.6 to 1.9 eV a molecule (47% to 57% of the mean size). Their spread doesn't show this error, and how it's shared among the steps is unknown.", "That check is of clean faces. Among spectators only two values were checked, water's binding among O on Ru and CO's barrier to burning among O on Rh (with 0.44 of a layer, against the measured 0.5), and the mean absolute error was 0.18 eV (20% of the mean size) in rev-vdW-DF2, 0.33 (37%) in r²SCAN+rVV10, 0.18 (21%) in optB88-vdW and 0.27 (30%) in RPBE. These are too few for a pass.", "A lower arrangement may exist. A fragment that is no step's reactant has seldom had such a start.", "Of 161 random states and tops on covered faces, a search twice as long from another seed found one lower by over 0.1 eV for 29 (18%), by 1.12 eV at most, and only a higher one for 25. It found one for 1 of the 2 that had none.", "In 14 random cases with no spin in the narrower cells, VASP's r²SCAN+rVV10 gave the saddles' heights over their two ends within 0.008 eV of this program's on average (1.0% of their mean size), and 0.04 eV at worst."], "outcome": "The top is a saddle that was converged on DFT's forces, with a negative curvature along its mode. DFT relaxations from its two sides gave the structures before and after it. Those could stop at 0.05 eV/Å, so either may be a shelf and no true minimum.", "top_above_the_reactants_eV": {"covered": {"rev-vdW-DF2": 0.21, "r²SCAN+rVV10": 0.21, "optB88-vdW": 0.16, "RPBE": 0.1, "range": "0.11 eV, 65% of their mean size (0.05 eV without RPBE)"}, "clean": {"rev-vdW-DF2": 0.2, "r²SCAN+rVV10": 0.17, "optB88-vdW": 0.27, "RPBE": -0.03}}, "top_above_the_free_molecule_eV": {"covered": {"rev-vdW-DF2": -3.11, "r²SCAN+rVV10": -3.72, "optB88-vdW": -2.94, "RPBE": 0.8, "range": "4.52 eV, 171% of their mean size (0.78 eV without RPBE)", "signs": "differ, but only by RPBE's"}, "clean": {"rev-vdW-DF2": -3.56, "r²SCAN+rVV10": -4.22, "optB88-vdW": -3.36, "RPBE": -0.95}}, "rise_of_the_top_from_the_clean_face_eV": {"rev-vdW-DF2": 0.45, "r²SCAN+rVV10": 0.5, "optB88-vdW": 0.42, "RPBE": 1.75, "range": "1.33 eV, 171% of their mean size (0.08 eV without RPBE)", "signs": "agree"}, "entrance": "PET-MAD pressed the molecule through the layer onto the slab and lifted it off in several ways, and DFT relaxed only the highest point of the lowest one or two, with the height of its centre held and springs that keep its bonds from stretching far, which can raise it. A point whose layer then moved by over 0.8 Å is passed over, so the easiest way in may be lower. It lay 5.7 Å from the slab, and at -0.19 eV against the free molecule in rev-vdW-DF2. So no clear barrier over the gas was seen, but the potential may hide one further in. The layer moved by up to 0.3 Å in that relaxation, so a point further in may lie higher.", "rates": {"about": "By transition-state theory, at kT/h over the highest in free energy of the top and the two sides, with no tunnelling, diffusion or count of equivalent paths. Where two fragments meet, a constant is per site, and is to be multiplied by both coverages. The adsorbate's atoms vibrate harmonically on a rigid slab, with imaginary modes and those under 50 cm⁻¹ raised to that, which understates the entropy of what is loosely bound. They leave out the layer's own vibrations and the entropy of its arrangements. The products apart have no energy here, so no rise to them is counted.", "°C": [200, 300, 400], "forward": {"rev-vdW-DF2_zero_point_change_to_the_top_eV": -0.01, "rev-vdW-DF2_prefactor_over_the_top_at_300_°C_per_s": "1.1e+13", "log10_rate_constant_per_s": {"rev-vdW-DF2": [11.0, 11.4, 11.6], "r²SCAN+rVV10": [10.9, 11.3, 11.6], "optB88-vdW": [11.5, 11.8, 12.0], "RPBE": [12.1, 12.3, 12.4], "range": [1.2, 1.0, 0.8], "range_without_RPBE": [0.6, 0.5, 0.4]}}, "from_the_gas": {"about": "Of an ideal gas that is trapped at every collision, and then either leaves or takes this step, on 15 sites a nm². It assumes a free way to where the path begins, which may be a ready hole in the layer, so the real chance may be orders of magnitude lower.", "collisions_per_site_and_s_at_10_Pa": [4900.0, 4500.0, 4100.0], "log10_chance_per_collision_if_the_way_in_is_free": {"rev-vdW-DF2": [0.0, 0.0, 0.0], "r²SCAN+rVV10": [0.0, 0.0, 0.0], "optB88-vdW": [0.0, 0.0, 0.0], "RPBE": [-17.0, -15.4, -14.2], "range": [17.0, 15.4, 14.2], "range_without_RPBE": [0.0, 0.0, 0.0]}}}, "in_rev-vdW-DF2": {"apart": {"Ru(dmbd)(CO)3*": "Ru to 3 Ru; C to 1 Ru; C to 3 Ru (×2); O to 1 Ru (×2)"}, "along_the_path": {"before": {"eV_against_the_top_on_the_structures_mesh": -0.2, "parting_Ru1–C22_Å": 2.14, "bonded": "Ru to 3 Ru; C to 1 Ru; C to 3 Ru (×2); O to 1 Ru (×2)"}, "top": {"eV_against_the_top_on_the_structures_mesh": 0.0, "parting_Ru1–C22_Å": 2.63, "bonded": "Ru to 2 Ru; C to 1 Ru; O to 1 Ru (×2); C to 3 Ru; C to 2 Ru"}, "after": {"eV_against_the_top_on_the_structures_mesh": -0.24, "parting_Ru1–C22_Å": 3.74, "bonded": "Ru to 3 Ru; C to 1 Ru; O to 1 Ru (×2); C to 3 Ru (×2)"}}, "at_the_top": {"bonds_to_the_slab_Å": {"Ru1–Ru(s)": [2.67, 2.77], "C18–Ru(s)": [2.01], "O19–Ru(s)": [2.38], "C20–Ru(s)": [2.1, 2.11, 2.34], "O21–Ru(s)": [2.2], "C22–Ru(s)": [1.93, 2.39]}, "own_bonds_Å": {"Ru1–C2": 2.18, "Ru1–C5": 2.31, "C2–C5": 1.44, "C5–C6": 1.5, "Ru1–C10": 2.28, "C5–C10": 1.43, "Ru1–C11": 2.17, "C10–C11": 1.43, "C10–C14": 1.5, "Ru1–C18": 1.97, "C18–O19": 1.22, "Ru1–C20": 2.17, "C20–O21": 1.25, "C22–O23": 1.19}, "bader_charge_e": -0.72, "bader_charges_e": {"Ru1": 0.61, "C2": -0.13, "C5": -0.05, "C6": 0.03, "C10": -0.06, "C11": -0.11, "C14": 0.03, "C18": 0.63, "O19": -1.1, "C20": 0.39, "O21": -1.05, "C22": 0.64, "O23": -1.09}, "work_function_eV": {"the_layer_alone": 6.45, "with_it": 5.57}, "wavenumbers_cm-1": "112i 62 69 79 100 132 139 144 158 179 206 210 214 232 248 258 283 296 313 332 364 372 383 398 405 415 437 440 464 477 502 547 585 726 795 828 898 966 977 983 985 995 1013 1023 1174 1266 1330 1361 1366 1399 1408 1420 1427 1446 1459 1460 1466 1574 1750 2936 2938 3017 3023 3032 3042 3065 3071 3116 3142", "to_the_nearest_spectators_Å": ["H13–O(l) 2.15", "H4–O(l) 2.34", "H13–O(l) 2.49"], "structure_Å": "Ru1 0.00 0.00 2.23; C2 0.69 1.25 3.88; H3 1.69 0.89 4.15; H4 0.65 2.33 3.74; C5 -0.48 0.61 4.40; C6 -1.60 1.37 5.04; H7 -1.60 1.12 6.12; H8 -1.47 2.45 4.95; H9 -2.59 1.10 4.65; C10 -0.50 -0.81 4.31; C11 0.66 -1.42 3.74; H12 1.66 -1.09 4.06; H13 0.61 -2.47 3.49; C14 -1.67 -1.61 4.78; H15 -1.65 -2.64 4.39; H16 -1.61 -1.68 5.88; H17 -2.64 -1.16 4.53; C18 1.90 -0.02 1.72; O19 3.05 -0.05 2.13; C20 -1.49 -1.39 1.48; O21 -2.46 -1.96 2.02; C22 -1.30 2.20 1.60; O23 -1.95 2.56 2.52; Ru(s) -1.56 0.05 -0.06; Ru(s) 1.19 0.01 -0.16; Ru(s) 3.82 0.00 -0.11; Ru(s) -2.94 -2.32 -0.10; Ru(s) -0.20 -2.30 0.09; Ru(s) -2.95 2.37 -0.12; Ru(s) -0.20 2.33 0.01; O(l) -0.43 -4.11 2.55; O(l) 0.88 4.53 2.98; O(l) 2.56 -3.71 2.55"}}, "notes": ["Where a top lies below the reactants or the products, the barrier is only the rise to the higher of those.", "In RPBE the reactant lies above the free molecule at this structure, so barriers and rates from that state mean little there."], "doubts": ["Some of these results are doubtful; see the notes after them."], "notes_on_the_results": {"doubts": ["Ru(dmbd)(CO)3* on the clean face has a ligand that touches its Ru only by another atom than the usual C, which is 2.70 Å away.", "In rev-vdW-DF2 1 of 4 starts of Ru(dmbd)(CO)3* on the clean face didn't stay as they were. The lowest of those became Ru(dmbd)(CO)2* + CO*, 0.15 eV above the given state, which may be short-lived."]}, "run_times": ["a search for a fragment's layers with the learned potential PET-MAD (162 atoms): 6,387 s on 16 vCPUs (Intel Xeon).", "anneals by molecular dynamics, and relaxations with a learned potential, and not DFT (124 atoms): 108 s on one shared H100.", "relaxations with a learned potential, and not DFT (124 atoms): 2 s on one shared H100.", "rev-vdW-DF2 relaxation of a slab in our DFT code, 4 runs (124 atoms): 232 to 694 s each on 16 vCPUs (AMD EPYC).", "rev-vdW-DF2 single point on a slab in our DFT code, with a search for lower electronic states, 3 runs (124 to 147 atoms): 62 to 3,045 s each on 16 vCPUs (AMD EPYC, Intel Xeon).", "a search for a fragment's poses with the learned potential PET-MAD (123 atoms): 978 s on 16 vCPUs (AMD EPYC).", "a search for a step's saddles with the learned potential PET-MAD, 2 runs (123 to 147 atoms): 1,497 to 1,966 s each on 16 vCPUs (AMD EPYC).", "a search for a fragment's poses among spectators with the learned potential PET-MAD (147 atoms): 1,620 s on 16 vCPUs (Intel Xeon).", "rev-vdW-DF2 search for a saddle and its ends in our DFT code, with the learned potential PET-MAD choosing the steps (147 atoms): 2,525 s on 16 vCPUs (AMD EPYC).", "r²SCAN+rVV10 single point on a slab in our DFT code, with a search for lower electronic states, 2 runs (124 to 147 atoms): 342 to 388 s each on 16 vCPUs (AMD EPYC).", "optB88-vdW single point on a slab in our DFT code, with a search for lower electronic states, 2 runs (124 to 147 atoms): 107 to 183 s each on 16 vCPUs (AMD EPYC, Intel Xeon).", "RPBE single point on a slab in our DFT code, with a search for lower electronic states, 2 runs (124 to 147 atoms): 122 to 328 s each on 16 vCPUs (Intel Xeon).", "rev-vdW-DF2 force constants of an adsorbate by finite differences in our DFT code, 4 runs (147 atoms): 1,231 to 3,363 s each on 16 vCPUs (AMD EPYC, Intel Xeon)."]}